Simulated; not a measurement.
{"formula": "Ni2MnIrO8", "space_group": "Cmmm", "property": "relaxed structure and formation energy", "method": {"name": "r²SCAN+U (U = 2.4 eV on Ni and 1.7 eV on Mn)", "program": "dft", "known_error": "On oxides and halides with a U in our tests, it missed measured formation enthalpies by 0.03 eV per atom and volumes by 1% on average. Its competing phases and elements may have used any of our builds. Put on one zero, their energies agreed within 0.13 meV per atom in nine of ten, but about one magnetic run in fifty ended in another state."}, "notes": ["A learned potential took the relaxation's first steps, and DFT finished it. No distortion of lower symmetry was looked for, except any that an order of spins or orbitals brings, so the crystal may be unstable against one.", "The values with spin–orbit coupling rest on a further run, with no atom moved and the spins started along c. All the others leave it out.", "The hull is built from a list of measured and predicted phases of these elements, in the same method. Most of those were relaxed by a learned potential and then loosely by DFT, which in a few left the potential's cell as it was.", "The energies of the metals with a U, and of O₂, F₂ and Cl₂, each have a shift that is fitted to measured formation enthalpies.", "The states at the Fermi level are averaged over about 0.1 eV.", "A label such as O1 counts that element's sites, in the structure's order.", "The formation energy is relative to Ni's fitted energy, Mn's fitted energy, fcc Ir and O₂'s fitted energy.", "Our list of phases has no other structure of this formula, so none was compared.", "r²SCAN+U can choose the wrong magnetic order, or give one to a crystal that really has none."], "caution": "Some of these results are doubtful; see the notes after them.", "structure": {"cell": {"a": 6.232, "b": 6.453, "c": 5.949}, "sites": [["Ni", "4k", 0, 0, 0.2443], ["Mn", "2b", 0.5, 0, 0], ["Ir", "2c", 0.5, 0, 0.5], ["O", "4g", 0.2068, 0, 0], ["O", "4h", 0.2052, 0, 0.5], ["O", "8n", 0, 0.3114, 0.2464]], "relaxed_in": "r²SCAN+U (U = 2.4 eV on Ni and 1.7 eV on Mn)", "before_relaxation": {"source": "a calculated one from the Alexandria database", "space_group": "Cmmm", "cell": {"a": 6.331, "b": 6.587, "c": 6.026}, "sites": [["Ni", "4k", 0, 0, 0.2464], ["Mn", "2b", 0.5, 0, 0], ["Ir", "2c", 0.5, 0, 0.5], ["O", "4g", 0.2038, 0, 0], ["O", "4h", 0.2042, 0, 0.5], ["O", "8n", 0, 0.3113, 0.2503]]}}, "values": {"formation_energy_eV_per_atom": -1.093, "energy_above_hull_meV_per_atom": 98, "band_gap_eV": 0.0, "states_at_fermi_level_per_eV_per_atom": 0.33, "unenhanced_sommerfeld_coefficient_mJ_per_K2_per_mol_of_atoms": 0.77, "density_g_per_cm3": 6.84, "volume_Å3_per_atom": 9.97, "magnetic_order": "ferrimagnetic", "kind_of_order_is_decided_in_this_method": true, "net_moment_μB_per_formula_unit": 1.48, "formation_energy_with_spin_orbit_eV_per_atom": -1.101, "band_gap_with_spin_orbit_eV": 0.0, "states_at_fermi_level_with_spin_orbit_per_eV_per_atom": 0.29, "dimensions_of_bonding": 3, "is_polar": false, "nearest_neighbours_Å": {"Mn–O": 1.83, "Ir–O": 1.84, "Ni–O": 1.94}, "neighbours": {"Ni": "6 O (2 at 1.94, 2 at 1.99 and 2 at 2.01 Å) [NiO₆ octahedron, angles 80 to 98°]", "Mn": "6 O (2 at 1.83 and 4 at 1.91 Å) [MnO₆ octahedron, angles 79 to 101°]", "Ir": "6 O (2 at 1.84 and 4 at 1.94 Å) [IrO₆ octahedron, angles 78 to 102°]", "O1": "1 Mn at 1.83 Å and 2 Ni at 1.94 Å", "O2": "1 Ir at 1.84 Å and 2 Ni at 1.99 Å", "O3": "1 Mn at 1.91 Å, 1 Ir at 1.94 Å and 1 Ni at 2.01 Å"}, "shortest_distances_of_other_pairs_Å": {"Ni–Ni": 2.91, "Mn–Ir": 2.97, "Ni–Mn": 3.44, "Ni–Ir": 3.47}, "lowest_mixture_of_other_formulas": [{"formula": "NiIrO4", "space_group": "Cmmm", "share_of_atoms": 0.5, "formation_energy_eV_per_atom": -1.003, "structure_is_from": "OQMD"}, {"formula": "NiMnO3", "space_group": "R-3", "share_of_atoms": 0.417, "formation_energy_eV_per_atom": -1.655, "structure_is_from": "the Materials Project"}, {"formula": "O2", "share_of_atoms": 0.083}], "energy_above_that_mixture_meV_per_atom": 98}, "notes_on_the_results": {"notes": ["Through its 6 O, Ni shares edges with 2 Ni, and corners with 4 Mn and 4 Ir. Through its 6 O, Mn shares edges with 2 Ir, and corners with 8 Ni. Through its 6 O, Ir shares edges with 2 Mn, and corners with 8 Ni.", "The relaxed crystal is itself among the listed phases, one from Alexandria.", "Against the structure on which the magnetic orders were first compared, the lowest one's relaxation shifts atoms by up to 0.06 Å.", "Occupations of the d shells' natural orbitals, out of 1 for each spin, with U = 1.7 eV on Mn and 2.4 eV on Ni: Ni, majority 1.00, 0.99 × 2, 0.97, 0.94 and minority 0.99, 0.94 × 2, 0.21, 0.19; Mn, majority 0.99, 0.98, 0.93, 0.49, 0.45 and minority 0.37, 0.33, 0.17, 0.15, 0.09.", "The electrons with a U may settle in several states, and this is the lowest that a search found in this cell.", "The crystal comes out as a metal with its U, which suits insulators: a U favours moments, and an order of charges or orbitals that would open a gap can be missed."]}, "run_times": {"relaxation_and_ground_state": ["The learned potential PET-OMat, first guess at the structure, which DFT may not use (12 atoms): 8 s on 4 vCPUs (AMD EPYC).", "r²SCAN+U single point, 7 runs (12 atoms, spin-polarised): from 9 s (256 k-points, light settings) to 24 s (72 k-points) on 4 vCPUs, summing to 94 s.", "r²SCAN+U single point, 3 runs (spin-polarised): from 22 s (12 atoms, 768 k-points) to 46 s (24 atoms, 128 k-points, light settings) on 16 vCPUs, summing to 1.8 min.", "r²SCAN+U search for the lowest filling of the orbitals, 2 runs (12 atoms, 32 k-points, spin-polarised, light settings): 11 to 46 s each on 4 vCPUs.", "r²SCAN+U relaxation (12 atoms, 288 k-points, spin-polarised, 9 steps): 58 s on 4 vCPUs (AMD EPYC).", "r²SCAN+U relaxation, 2 runs (spin-polarised): 47 s (12 atoms, 768 k-points, 5 steps) and 90 s (24 atoms, 175 k-points, 8 steps) on 16 vCPUs.", "r²SCAN+U single point, 12 runs (12 atoms, light settings): from 9 s (54 k-points, spin-polarised) to 32 s (216 k-points, spin-polarised) on 4 vCPUs (AMD EPYC), summing to 3.2 min.", "r²SCAN+U single point, 11 runs (spin-polarised): from 10 s (24 atoms, 108 k-points, light settings) to 21 s (12 atoms, 768 k-points) on 16 vCPUs (AMD EPYC), summing to 2.7 min.", "r²SCAN+U single point (48 atoms, 64 k-points, spin-polarised, light settings): 43 s on 16 vCPUs (AMD EPYC).", "r²SCAN+U relaxation, 3 runs (spin-polarised): from 40 s (12 atoms, 360 k-points, 11 steps) to 1.8 min (24 atoms, 180 k-points, 10 steps) on 16 vCPUs (AMD EPYC), summing to 3.3 min.", "r²SCAN+U single point with band energies (12 atoms, 768 k-points, bands at 310 k-points, spin-polarised): 23 s on 16 vCPUs (AMD EPYC).", "r²SCAN+U single point with density of states (12 atoms, 245 k-points, 1,960-point k-mesh for the density of states, spin-polarised): 16 s on 16 vCPUs (AMD EPYC).", "r²SCAN+U+SOC single point with density of states (12 atoms, 245 k-points, 1,960-point k-mesh for the density of states): 53 s on 16 vCPUs (AMD EPYC).", "Together these used 3.7 vCPU-hours."]}}